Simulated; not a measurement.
{"formula": "Be2TeSe", "space_group": "I-42d", "property": "lattice thermal conductivity", "of": {"temperature_K": 600}, "method": {"name": "the phonons' Boltzmann equation with three-phonon, four-phonon and isotope scattering, and wave-like tunnelling between branches, on forces from r²SCAN", "program": "The DFT code, phono3py 4.13 and FourPhonon 1.3, with our own scripts for the force constants", "known_error": "In our test of r²SCAN near 300 K on 44 crystals that are bonded in three dimensions, it lay typically 13% above single crystals' measured values and 50% above polycrystals', and one in ten was off by a factor of 2."}, "notes": ["Te and Se are ordered here on sites with like surroundings, over which a real sample may mix them at random. The conductivity is the ordered model's. Scattering by disorder is left out, so the disordered alloy's may be several times lower, above all where it mixes unlike masses.", "The conductivity is a mean over directions, for the perfect lattice as it is at 0 K, whether or not that survives to this temperature.", "The force constants were fitted to the forces in 140 randomly displaced supercells, with Born charges found by perturbation theory with r²SCAN.", "The strongest bonds set the cubic forces' share, which says little of a loosely held atom.", "The carriers' medians are weighted by the heat that each mode carries, and that of the free path needn't be the product of the other two. These medians follow whichever modes still carry the heat, so more scattering can raise them.", "Branches are counted from the lowest at each wavevector.", "The phonons' mesh has 1,210 wavevectors, and a listed mode's share of the heat is that of all its equivalent wavevectors together. The modes nearest Γ also stand for the longer waves that the mesh misses, so their shares, and those of the lowest frequencies, depend on the mesh. The four-phonon rates are sampled at random, so the lifetime and share of a mode that is scattered mostly that way can be far off.", "Tunnelling between branches is in the conductivity, and is left out of the shares of the heat and of the medians.", "The grains' walls are taken to scatter every phonon.", "Wavevectors q are in the reciprocal axes of the conventional cell.", "The values leave out spin–orbit coupling.", "The remaining notes are on the crystal's structure and ground state.", "The gap in r²SCAN is typically 20 to 30% too narrow, by our tests.", "With spin–orbit coupling a gap in r²SCAN is usually too narrow, so it needn't be nearer the real one than the gap without."], "values": {"conductivity_W_per_m_K": 20, "conductivity_by_axis_W_per_m_K": {"a": 20, "b": 20, "c": 20}, "isotopically_pure_conductivity_W_per_m_K": 24, "conductivity_in_100_nm_grains_W_per_m_K": 10, "frequency_below_which_heat_is_carried_in_100_nm_grains_cm-1": {"50%": 101, "90%": 156}, "percent_of_heat_by_the_lowest_three_branches_in_100_nm_grains": 49, "lattice_thermal_diffusivity_mm2_per_s": 10, "isochoric_heat_capacity_MJ_per_m3_K": 1.98, "heat_carriers": {"median_free_path_nm": 61, "median_speed_km_per_s": 2.6, "median_lifetime_ps": 27, "percent_of_heat_capacity_that_carries_half_the_heat": 2.3}, "frequency_below_which_heat_is_carried_cm-1": {"50%": 69, "90%": 145}, "percent_of_heat_by_frequency_cm-1": {"0 to 40": 23, "40 to 60": 21, "60 to 80": 13, "80 to 100": 9, "100 to 120": 10, "120 to 140": 11, "140 to 160": 8, "over 160": 5}, "percent_of_heat_by_branch": {"1": 30, "2": 18, "3": 18, "4": 3, "5": 5, "6": 5, "7 to 24": 21}, "modes_that_carry_the_most_heat": [{"branch": 3, "at": "q = (1/11, 0, 0)", "equivalent_wavevectors": 4, "frequency_cm-1": 28, "speed_km_per_s": 4.9, "lifetime_ps": 220, "percent_of_heat": 4.2}, {"branch": 1, "at": "q = (1/11, 0, 1/5)", "equivalent_wavevectors": 8, "frequency_cm-1": 23, "speed_km_per_s": 2.7, "lifetime_ps": 330, "percent_of_heat": 3.3}, {"branch": 3, "at": "q = (1/11, 0, 1/5)", "equivalent_wavevectors": 8, "frequency_cm-1": 45, "speed_km_per_s": 5.1, "lifetime_ps": 58, "percent_of_heat": 2.2}, {"branch": 3, "at": "q = (0, 0, 1/5)", "equivalent_wavevectors": 2, "frequency_cm-1": 30, "speed_km_per_s": 4.9, "lifetime_ps": 170, "percent_of_heat": 1.8}, {"branch": 1, "at": "q = (2/11, 1/11, 1/5)", "equivalent_wavevectors": 16, "frequency_cm-1": 41, "speed_km_per_s": 2.9, "lifetime_ps": 92, "percent_of_heat": 1.7}, {"branch": 1, "at": "q = (1/11, 1/11, 1/5)", "equivalent_wavevectors": 8, "frequency_cm-1": 29, "speed_km_per_s": 2.8, "lifetime_ps": 160, "percent_of_heat": 1.6}, {"branch": 2, "at": "q = (1/11, 0, 1/5)", "equivalent_wavevectors": 8, "frequency_cm-1": 30, "speed_km_per_s": 3.5, "lifetime_ps": 80, "percent_of_heat": 1.4}, {"branch": 2, "at": "q = (1/11, 1/11, 1/5)", "equivalent_wavevectors": 8, "frequency_cm-1": 30, "speed_km_per_s": 2.9, "lifetime_ps": 140, "percent_of_heat": 1.4}], "heat_capacity_weighted_anharmonic_linewidth_percent_of_frequency": 0.9, "cubic_forces_at_classical_thermal_displacements_percent_of_harmonic": 23, "four_phonon_percent_of_heat_carrying_phonons_scattering": 16, "tunnelling_percent_of_conductivity": 1}, "structure": {"cell": {"a": 5.412, "c": 10.811}, "sites": [["Be", "8d", 0.2779, 0.25, 0.125], ["Te", "4a", 0, 0, 0], ["Se", "4b", 0, 0, 0.5]], "relaxed_in": "r²SCAN", "starting_structure": "a calculated one from the Alexandria database"}, "ground_state": {"method": "r²SCAN", "program": "dft", "energy_above_hull_meV_per_atom": 28, "magnetic_order": "none"}, "notes_on_the_results": {"notes": ["The conductivity would be 25% higher without four-phonon scattering, and 3% lower in the relaxation-time approximation.", "Our own correction for the longest sound waves, which phono3py's mesh samples poorly, gives 9% of the conductivity.", "By the fitted force constants, the lowest optical mode at Γ is 117 cm⁻¹, moving the atoms mostly perpendicular to c, with 80% of its kinetic energy on Te and 15% on Se; and the lowest mode of the waves that double the cell, at q = (1/2, 1/2, 0), is 82 cm⁻¹, with 81% of its kinetic energy on Te and 13% on Se.", "A separate calculation of its harmonic spectrum, by frozen waves, found no imaginary mode at its own wavevectors."]}, "run_times": {"this_property": ["Drawing of randomly displaced supercells: 2 s on 4 vCPUs (Intel Xeon).", "r²SCAN single point, 70 runs: from 7 s (40 atoms, 9 k-points) to 17 s (40 atoms, 12 k-points) on 16 vCPUs (AMD EPYC), summing to 12 min.", "r²SCAN single point, 74 runs: from 12 s (24 atoms, 12 k-points) to 26 s (32 atoms, 12 k-points) on 4 vCPUs (AMD EPYC), summing to 24 min.", "r²SCAN DFPT permittivity and Born charges with their ground state (8 atoms, 5×5×5 k-mesh, further k-points of its own for the field's response): 13 s on 16 vCPUs (AMD EPYC).", "phono3py and FourPhonon, phonon Boltzmann transport with three-phonon scattering and randomly sampled four-phonon processes, after a fit of force constants to given forces (8 atoms, 1,210 three-phonon q-points): 4.0 min on 16 vCPUs (AMD EPYC).", "Together these used 6.0 vCPU-hours."]}}